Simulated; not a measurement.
{"formula": "Sb2S3", "space_group": "Pnma", "property": "sound speeds, the Debye temperature, and rough estimates of the thermal conductivity", "method": {"name": "Christoffel's equation for sound, starting from the crystal as relaxed in OFR2", "program": "VASP 6.6.1", "run_in": "OFR2", "by_quantity": ["Debye temperature, longitudinal speed of sound, transverse speed of sound: OFR2, from the elastic constants"], "in_general": "The elastic constants, from strained cells in the ground state's own method, give the speeds and the Debye temperature. Cahill's model gives the conductivity of a glass, and Slack's formula a rough one for the crystal, with no scattering calculated and the anharmonicity guessed from Poisson's ratio. In our test on 51 measured crystals, with r²SCAN's elastic constants, Slack's was typically off by a factor of 2.6, either way. The ground state's own program gives the stresses. Our own scripts fit the elastic constants to them, and apply the published formulas."}, "caution": "Some of these results are doubtful; see the notes after them.", "values": {"longitudinal_sound_speed_of_a_polycrystal_in_km/s": 3.12, "shear_sound_speed_of_a_polycrystal_in_km/s": 1.8, "Debye_mean_of_the_sound_speeds_in_km/s": 1.89, "highest_sound_speed_in_any_direction_in_km/s": 4.56, "lowest_sound_speed_in_any_direction_in_km/s": 1.13, "acoustic_impedance_of_a_polycrystal_in_MRayl": 14.3, "Debye_temperature_from_the_elastic_constants_in_K": 194, "least_lattice_thermal_conductivity_at_300_K_by_Cahill's_model_in_W/(m_K)": 0.43, "lattice_thermal_conductivity_at_300_K_by_Slack's_formula_in_W/(m_K)": 0.9}, "structure": {"cell": {"a": 11.539, "b": 3.828, "c": 11.121}, "sites": [["Sb", "4c", 0.0292, 0.25, 0.1729], ["Sb", "4c", 0.353, 0.25, 0.9659], ["S", "4c", 0.0486, 0.25, 0.624], ["S", "4c", 0.2048, 0.25, 0.3093], ["S", "4c", 0.3751, 0.25, 0.559]], "relaxed_in": "OFR2", "starting_structure": "a measured one from the Crystallography Open Database"}, "notes_on_the_results": {"notes": ["Sound, from the elastic constants by VASP's OFR2: in a polycrystal 3.12 km/s lengthwise and 1.80 in shear, from a bulk modulus of 25.0 GPa, a shear modulus of 14.9 GPa and a density of 4.59 g/cm³. Its acoustic impedance is 14.3 MRayl.", "The three waves' speeds in km/s are 2.39, 1.72 and 1.13 along a; 4.56, 2.54 and 1.13 along b; 3.10, 2.54 and 1.72 along c. Over all directions they range from 1.13 to 4.56.", "Debye temperature: 194 K, from a mean speed of 1.89 km/s, which is over the single crystal's directions and weights the slowest waves most.", "Cahill's model gives 0.43 W/(m K) at 300 K for the conductivity that its lattice would have as a glass, which is roughly the least that it could have.", "Slack's formula gives 0.91 W/(m K) at 300 K, for 20 atoms in the primitive cell and a Grüneisen parameter of 1.51, which is only guessed from Poisson's ratio, 0.25. No scattering of phonons was calculated.", "Its strongest bonds join up in one direction at most, so the forces between its chains, molecules, ions or lone atoms set most of its speeds. Vibrations, which are left out, would soften those forces. OFR2 has no long-range dispersion forces, so any speed that rests on contacts between neutral layers, chains or molecules is unsure."], "on_the_method": {"caveats": ["Its strongest bonds join up in one direction at most, so the forces between its chains, molecules, ions or lone atoms set most of its speeds. Vibrations, which are left out, would soften those forces. OFR2 has no long-range dispersion forces, so any speed that rests on contacts between neutral layers, chains or molecules is unsure."]}}, "run_times": {"this_calculation": ["The learned potential PET-OMat, finite-difference Hessian to precondition DFT's relaxation, 7 runs (20 atoms): 7 to 11 s each on 4 vCPUs (Intel Xeon), summing to 70 s.", "VASP, OFR2 relaxation in a fixed cell for the elastic constants, 7 runs (20 atoms, 40 k-points): from 5.3 min (2 steps) to 14 min (4 steps) on 16 vCPUs, summing to 71 min.", "Together these used 19 vCPU-hours."]}}